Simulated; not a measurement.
{"formula": "PdTe2", "space_group": "P-3m1", "property": "relaxed structure and ground state", "method": {"name": "vdW-DF-cx", "program": "VASP 6.6.1", "in_general": "The crystal is relaxed with density functional theory in VASP, a plane-wave PAW code, using vdW-DF-cx, a nonlocal van der Waals functional, with spin. DFT starts from a learned potential's guess (PET-MAD or PET-OMat) where that lies near the starting structure, and from the starting structure too where the guess goes far. A few collinear magnetic orders are tried wherever a moment survives, and the relaxation keeps the starting symmetry unless such an order lowers it. All this is at 0 K, for perfectly ordered crystals, without zero-point energy, spin–orbit coupling or a Hubbard U. VASP gives the energies, forces and stresses, and our own optimiser moves the atoms and the cell, with the stress corrected for the finite cutoff."}, "structure": {"cell": {"a": 4.053, "c": 5.091}, "sites": [["Pd", "1a", 0, 0, 0], ["Te", "2d", "1/3", "2/3", 0.2686]], "relaxed_in": "vdW-DF-cx", "starting_structure": "a measured one from the Crystallography Open Database", "before_relaxation": {"space_group": "P-3m1", "cell": {"a": 4.024, "c": 5.113}, "sites": [["Pd", "1a", 0, 0, 0], ["Te", "2d", "1/3", "2/3", 0.2663]]}}, "values": {"volume_Å3_per_atom": 24.14, "density_g_per_cm3": 8.29, "formation_energy_eV_per_atom": -0.344, "band_gap_eV": 0.0, "magnetic_order": "none"}, "measured": ["Measured at 113 K: a = 4.024 Å and c = 5.113 Å (Pell et al., Acta Crystallographica C, 1996; COD 2004955). The relaxed volume is 1.0% larger. In the measured cell, the relaxed fractional coordinates put every atom within 0.02 Å of its measured place."], "notes_on_the_results": {"notes": ["Relaxed PdTe₂: space group P-3m1, 3 atoms in the primitive cell, 24.14 Å³ per atom, 8.29 g/cm³", "Neighbours: Pd has 6 Te at 2.71 Å [PdTe₆ octahedron, angles 83 to 97°]. Te has 3 Pd at 2.71 Å.", "The strongest bonds, judged by their lengths, form layers, and the shortest contact between those is Te–Te at 3.32 Å.", "Formation energy: −0.344 eV per atom, from fcc Pd (space group Fm-3m) and trigonal Te (space group P3_121).", "Magnetism: no moments. No lower state came from starting with parallel spins.", "Band gap (vdW-DF-cx): none, so it is a metal. The density of states at the Fermi level, averaged over about 0.1 eV, is 0.50 per eV per atom."]}, "run_times": {"this_calculation": ["VASP, vdW-DF-cx single point, 3 runs (3 atoms, light settings): from 15 s (448 k-points) to 25 s (448 k-points, spin-polarised) on 16 vCPUs (AMD EPYC), summing to 57 s.", "The learned potential PET-OMat, finite-difference Hessian to precondition DFT's relaxation, 2 runs (3 atoms): 7 to 9 s each on 4 vCPUs (AMD EPYC).", "VASP, vdW-DF-cx relaxation, 2 runs (3 atoms): 1.8 min (288 k-points, 6 steps) and 4.1 min (1,764 k-points, 3 steps) on 16 vCPUs (AMD EPYC).", "VASP, vdW-DF-cx single point with band energies (3 atoms, 800 k-points, bands at 195 k-points): 70 s on 16 vCPUs (AMD EPYC).", "Together these used 2.2 vCPU-hours."]}}